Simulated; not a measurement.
{"formula": "Ca2HfWO6", "space_group": "P2_1/c", "property": "lattice thermal conductivity", "of": {"temperature_K": 600}, "method": {"name": "the phonons' Boltzmann equation with three-phonon, four-phonon and isotope scattering but none by spins, and wave-like tunnelling between branches, on forces from r²SCAN+U", "program": "The DFT code, phono3py 4.13 and FourPhonon 1.3, with our own scripts for the force constants", "known_error": "Our test against measurement left out runs that failed such a check."}, "notes": ["The crystal is taken as perfectly ordered, and any mixing of its elements on one kind of site, as in a solid solution, would usually lower the conductivity, and greatly if their masses differ widely.", "Wavevectors q are in the reciprocal axes of the conventional cell.", "The values leave out spin–orbit coupling.", "The remaining notes are on the crystal's structure and ground state.", "The gap in r²SCAN+U may be too narrow, but a U on Mo or W can also open a gap in a crystal that is really a metal.", "The magnetic orders were compared without spin–orbit coupling, which is strong on W, and can change which is lowest.", "r²SCAN+U can choose the wrong magnetic order, or give one to a crystal that really has none."], "caution": "Some of these results are doubtful; see the notes after them.", "values": {"conductivity_W_per_m_K": null}, "structure": {"cell": {"a": 5.537, "b": 5.702, "c": 9.626, "beta": 125.27}, "sites": [["Ca", "4e", 0.2655, 0.052, 0.7494], ["Hf", "2a", 0, 0, 0], ["W", "2d", 0.5, 0, 0.5], ["O", "4e", 0.1525, 0.034, 0.2538], ["O", "4e", 0.2538, 0.7062, 0.056], ["O", "4e", 0.3555, 0.2084, 0.0524]], "relaxed_in": "r²SCAN+U (U = 3 eV on W)", "starting_structure": "a guess, made by putting other elements into a known structure and scaling its cell"}, "ground_state": {"method": "r²SCAN+U", "program": "dft", "energy_above_hull_meV_per_atom": 60, "magnetic_order": "antiferromagnetic"}, "notes_on_the_results": {"notes": ["The conductivity isn't settled, since the fitted force constants miss the cubic forces by 38.5%, where the limit is 25%. That is a failure of the fit, which in a magnet or a metal can come of the electrons changing their state as the atoms move.", "The solution itself came to 3.10 W/(m K), as a mean over directions. That and the figures below may be far off, and count as no values. The force constants were fitted to the forces in 36 randomly displaced supercells, with Born charges found by perturbation theory with PBEsol+U, on the crystal as relaxed in that, with a U of 6.2 eV on W.", "By direction, the solution came to 2.98 W/(m K) along a, 3.01 along b and 3.03 along c, and its principal values are 2.90, 3.01 and 3.38. The lowest lies 23° from a.", "The forces are those of the antiferromagnetic state that was calculated, at 0 K. Its spins or orbitals then have less symmetry than the crystal, so the fit averages the force constants over their domains, and misses the harmonic forces by 0.9%. Heat that the spins carry is left out, and so is their scattering of phonons. That scattering would lower the lattice's part, above all where the spins are disordered. In our test at 300 K, MnF₂, MnO and MnTe, and NiO and Fe₂O₃ with a U, came out at 0.7 to 1.4 times their measured conductivities, but Cr₂O₃ at 3.4 times.", "The heat capacity is 3.14 MJ/(m³ K). In displacements as large as classical thermal motion's, the cubic forces are 24% of the harmonic ones. The strongest bonds set that figure, which says little of a loosely held atom. Over all the modes, most of which carry little heat, the phonons' widths are on average 4.5% of their frequencies. Four-phonon collisions make 9% of the scattering of those that carry the heat.", "Half of the heat is carried by phonons below 71 cm⁻¹, and nine tenths below 201, in a spectrum that reaches 796. Half is carried by free paths of over 13 nm, in modes that hold 0.71% of the heat capacity. Half is carried by phonons that are faster than 3.0 km/s, and half by those that live longer than 4.2 ps. These medians follow whichever modes still carry the heat, so more scattering can raise them.", "By frequency, in steps of 50 cm⁻¹ from zero, the shares of the heat are 31, 43, 12, 5, 3 and 2%, with 5% above 300. By branch, counted from the lowest at each wavevector, the first 6 carry 22, 23, 24, 5, 4 and 1%, and the other 54 together 21%.", "These are the 8 modes with the largest shares of the heat on this mesh of 315 wavevectors, each with its number of equivalent wavevectors, its frequency, speed and lifetime, and their joint share: branch 3 at q = (0, 1/7, 0), ×2, 53 cm⁻¹, 6.1 km/s, 12 ps, 4.0%; branch 3 at q = (1/9, 0, −2/9), ×2, 46 cm⁻¹, 5.4 km/s, 15 ps, 3.4%; branch 3 at q = (0, 0, 1/5), ×2, 58 cm⁻¹, 6.5 km/s, 9.5 ps, 3.2%; branch 3 at q = (1/9, 0, −1/45), ×2, 46 cm⁻¹, 5.8 km/s, 12 ps, 3.0%; branch 3 at q = (1/9, 1/7, −1/45), ×4, 72 cm⁻¹, 5.9 km/s, 4.6 ps, 2.3%; branch 3 at q = (0, 1/7, 1/5), ×4, 72 cm⁻¹, 5.4 km/s, 5.5 ps, 2.3%; branch 3 at q = (1/9, 1/7, −2/9), ×4, 73 cm⁻¹, 5.8 km/s, 4.8 ps, 2.2%; branch 2 at q = (1/9, 0, −1/45), ×2, 28 cm⁻¹, 3.9 km/s, 19 ps, 2.1%. The modes nearest Γ also stand for the longer waves that the mesh misses, so their shares, and those of the lowest frequencies, depend on the mesh.", "It would be 8% higher without four-phonon scattering, the same with one isotope of each element, and the same by relaxation times. Tunnelling between modes gives 23% of it, or 0.71 W/(m K), which is left out of the shares of the heat above. Our own correction for the longest sound waves, which phono3py's mesh samples poorly, gives 12% of the conductivity. In grains of 100 nm, whose walls scatter every phonon, it is 2.62 W/(m K), or 85% as much. That includes 0.71 W/(m K) of tunnelling, which was calculated again with the walls' scattering added to the modes' widths. Of the heat in those grains, tunnelling aside, half is carried below 74 cm⁻¹ and nine tenths below 231, and the lowest three branches carry 63%. Tunnelling isn't calculated again for the mean values without four-phonon scattering and with one isotope of each element, but is held at 0.71 W/(m K).", "By the fitted force constants, the lowest optical mode at Γ is 84 cm⁻¹, moving the atoms mostly along a, with 41% of its kinetic energy on Hf, 34% on W and 16% on O; and the lowest mode of the waves that double the cell, at q = (0, 0, 1/2), is 56 cm⁻¹, with 38% of its kinetic energy on Hf, 35% on W, 16% on O and 11% on Ca. A mode can be low because its atoms are heavy, so these shares needn't show which atom is held most loosely.", "At 600 K its phonons are strongly damped. Heat then also shifts their frequencies, which is left out, and can change the value by a third or more.", "A separate calculation of its harmonic spectrum, by frozen waves, found no imaginary mode at its own wavevectors.", "The remaining notes are on the crystal's structure and ground state.", "The lowest calculated mixture of competing phases rests on the fitted energy of W, with which that metal's compounds are usually off by 0.1 eV for each of its atoms, and seldom by over 0.3. Alloys and other metal-rich compounds of W are left out in r²SCAN+U, and one of them might lower the mixture."]}, "run_times": {"this_property": ["Drawing of randomly displaced supercells: 3 s on 4 vCPUs (Intel Xeon).", "r²SCAN+U single point, 39 runs (spin-polarised): from 2.1 min (160 atoms, 3 k-points) to 26 min (200 atoms, 12 k-points) on 16 vCPUs, summing to 5.3 h.", "r²SCAN+U single point (200 atoms, 12 k-points, spin-polarised): 15 min on 32 vCPUs (AMD EPYC).", "PBEsol+U single point, 2 runs (40 atoms, 16 k-points, spin-polarised): 55 to 81 s each on 4 vCPUs (Intel Xeon).", "PBEsol+U single point (40 atoms, 90 k-points, spin-polarised): 43 s on 16 vCPUs (AMD EPYC).", "PBEsol+U search for the lowest filling of the orbitals (40 atoms, 6 k-points, spin-polarised, light settings): 4.1 min on 4 vCPUs (AMD EPYC).", "PBEsol+U relaxation (40 atoms, 16 k-points, spin-polarised, 7 steps): 79 s on 16 vCPUs (Intel Xeon).", "PBEsol+U single point with band energies, 3 runs (40 atoms, 90 k-points, spin-polarised): from 69 s (bands at 20 k-points) to 91 s (bands at 28 k-points) on 16 vCPUs (AMD EPYC), summing to 4.1 min.", "PBEsol+U DFPT permittivity and Born charges with their ground state (40 atoms, 36 k-points, further k-points of its own for the field's response, spin-polarised): 5.4 min on 16 vCPUs (AMD EPYC).", "phono3py and FourPhonon, phonon Boltzmann transport with three-phonon scattering and randomly sampled four-phonon processes, after a fit of force constants to given forces (20 atoms, 315 three-phonon q-points): 5.2 min on 16 vCPUs (AMD EPYC).", "Together these used 98 vCPU-hours."]}}